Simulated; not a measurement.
{"material": "amorphous Sn₈₀Zn₂₀ oxide", "nominal_atomic_percent": {"O": 64.29, "Sn": 28.57, "Zn": 7.14}, "how_its_cells_were_made": "The learned potential PET-MAD-S 1.6 cooled 6 melts of about 98 atoms (starting temperature 3100 to 4100 K) at 76 to 210 K/ps, with its pressure corrected to DFT's, to 45% of their starting temperature, and then to 300 K in a few ps. VASP, in r²SCAN+rVV10 without spin, then relaxed each glass's atoms and volume at 0 K. Springs kept the hot anions from pairing. So fast a quench leaves more disorder than a real glass has, and the composition may really crystallise or unmix.", "cell": "Number 6 of 6. One cell's values scatter about the glass's.", "atoms_in_the_cell": {"O": 63, "Sn": 28, "Zn": 7}, "structure": {"method": "A learned potential's quench, last relaxed in r²SCAN+rVV10 by our DFT code.", "cubic_cell_side_angstrom": 10.586, "positions_angstrom": {"O": [[0.19, 6.11, 0.65], [2.56, 1.63, 3.27], [3.32, 5.69, 6.66], [4.28, 1.56, 8.98], [2.43, 0.09, 7.23], [4.94, 1.77, 0.89], [8.93, 4.05, 4.76], [0.6, 6.94, 8.18], [9.54, 8.47, 0.06], [8.18, 4.71, 7.91], [6.28, 6.48, 3.08], [5.26, 8.8, 10.0], [8.57, 1.05, 1.43], [5.35, 4.3, 0.11], [0.09, 1.68, 8.99], [3.47, 7.73, 3.04], [4.06, 8.32, 5.72], [5.53, 6.54, 8.82], [8.24, 10.23, 8.25], [6.53, 7.95, 6.26], [1.82, 9.87, 4.67], [7.35, 2.79, 9.58], [2.51, 3.24, 7.95], [2.59, 4.83, 1.66], [4.42, 0.59, 4.84], [8.57, 2.06, 7.26], [10.2, 9.44, 6.44], [0.12, 4.6, 9.06], [2.77, 5.35, 9.54], [8.84, 6.92, 5.67], [8.19, 7.66, 8.56], [0.59, 3.3, 3.3], [4.56, 3.29, 2.92], [7.21, 8.55, 1.31], [1.29, 7.45, 5.72], [4.47, 10.0, 1.78], [4.82, 6.62, 1.03], [7.62, 10.35, 5.61], [9.22, 6.17, 3.02], [7.2, 3.88, 1.89], [10.02, 3.43, 0.78], [2.55, 10.57, 10.23], [2.35, 7.88, 0.3], [6.65, 0.37, 10.09], [9.72, 0.99, 3.83], [9.09, 9.04, 3.51], [5.57, 10.33, 7.52], [6.54, 1.34, 2.97], [4.02, 5.21, 4.25], [0.45, 4.66, 6.13], [6.13, 2.45, 6.36], [0.55, 9.67, 8.84], [8.14, 5.69, 10.45], [3.02, 3.03, 5.37], [5.18, 4.05, 8.09], [2.26, 2.74, 10.51], [6.22, 9.24, 3.75], [0.66, 8.36, 2.14], [0.61, 1.56, 6.15], [6.28, 5.06, 5.71], [3.2, 8.01, 8.2], [0.64, 0.27, 1.63], [1.48, 5.78, 3.79]], "Sn": [[1.19, 4.44, 0.26], [2.1, 1.38, 8.82], [0.35, 9.83, 3.45], [6.71, 1.26, 8.04], [3.91, 7.18, 9.88], [3.9, 3.53, 9.55], [2.47, 1.03, 5.37], [5.42, 4.93, 2.13], [10.25, 1.95, 2.08], [4.5, 1.19, 2.86], [1.6, 5.14, 7.68], [1.52, 8.67, 7.32], [2.99, 6.91, 4.78], [10.27, 5.9, 4.73], [7.7, 3.73, 6.24], [4.56, 0.05, 10.4], [8.37, 8.6, 6.72], [7.47, 9.04, 9.97], [2.58, 3.83, 3.44], [9.73, 6.61, 9.55], [5.33, 8.17, 2.27], [5.54, 9.69, 5.64], [9.99, 0.55, 7.5], [7.85, 10.57, 3.58], [6.95, 2.1, 0.94], [4.56, 4.1, 6.11], [6.68, 4.96, 9.24], [0.96, 9.32, 0.25]], "Zn": [[7.09, 6.61, 4.78], [9.31, 3.2, 9.01], [8.85, 4.93, 1.63], [1.96, 6.85, 1.97], [10.46, 2.93, 5.13], [9.07, 7.8, 1.96], [4.84, 7.28, 7.19]]}}, "density": {"method": "The volume that VASP's r²SCAN+rVV10 gave after the learned potential's quench.", "known_error": "It was 4% from the measured density (root mean square) in 45 oxide glasses and dense films.", "g_per_cm3": 6.7}, "thermal_conductivity": {"method": "Calculated by the harmonic theory of Allen and Feldman, in r²SCAN+rVV10 without spin, by our plane-wave PAW DFT code. That relaxed the cell's atoms again at its volume, to 0.003 eV/Å, and found its force constants by perturbation theory, at 500 eV and Γ. They were interpolated to 4×4×4 wavevectors, with the long-ranged forces of the Born charges. A mode's diffusivity sums its couplings to the others by the heat flux, and we gave that sum's delta function a Gaussian's standard deviation of 1.1 meV, which is four spacings of the lower half of the modes. The modes have Bose–Einstein statistics, and the structure is frozen at every temperature. Anharmonicity, the long free paths of sound waves, any electrons' heat and a film's interfaces are left out.", "known_error": "It usually reads low, and it failed its check on films. For about 55 bulk oxide glasses at room temperature, it gave a median 0.8 of the measured value, and 0.65 to 1.1 for eight in ten. About a quarter of those were measured as diffusivities, which we multiplied by our own heat capacities. For 19 oxide and nitride films the median was 0.8 too, but that range was 0.5 to 1.6, and it predicted the changes between one laboratory's films no better than assuming none. In–Zn and In–Ga–Zn oxides read 0.45 to 0.75, and no oxide of Hf or Zr could be checked. Other temperatures are nearly unchecked, and the cold values can be much lower still, as Si₃N₄'s was at 100 K.", "at_300_k_w_per_m_k": 0.854, "along_x_y_and_z_at_300_k_w_per_m_k": [0.882, 0.86, 0.819], "by_temperature_w_per_m_k": {"100 K": 0.446, "150 K": 0.605, "200 K": 0.718, "250 K": 0.798, "300 K": 0.854, "400 K": 0.923, "500 K": 0.961, "600 K": 0.983}}, "dielectric_response": {"method": "Perturbation theory in r²SCAN+rVV10 by our DFT code, on a shifted 2×2×2 mesh, with the ions' part from the harmonic modes at Γ. One soft mode can dominate that part in a cell.", "known_error": "These weren't themselves checked against measurements. In 356 oxide cells both constants were a median 2% above those of a method in VASP, whose static constant erred by about 25% against measured oxides. That one was 1.6 to 1.8 times too high for five of nine films with much La or Zr, and only 0.4 to 0.6 of the four highest measured constants, those of Nb₂O₅, SrTa₂O₆, LaLuO₃ and a bismuth borate.", "electronic_dielectric_constant": 4.48, "static_dielectric_constant": 16.7, "mean_born_charges_e": {"O": -2.1, "Sn": 4.15, "Zn": 2.29}}, "notes_on_the_results": {"remarks": ["1 of the 6 melts showed Bragg peaks at first, and ended amorphous only when cooled again, faster."]}, "run_times": ["r²SCAN+rVV10 relaxation, perturbation theory with a field and Allen–Feldman sums in our DFT code (98 atoms): 683 s on 16 vCPUs (AMD EPYC)."]}